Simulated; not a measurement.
{"title": "Selective deposition: Hf(NMe₂)₄ [tetrakis(dimethylamido)hafnium] on a layer of the inhibitor PhCOOH [benzoic acid] on bare W(110)", "layer": {"each_molecule_binds_by": "PhCOOH → C₇H₅O₂* + ½ H₂", "molecules_in_the_full_cell": 3, "molecules_per_nm2": 2.0, "note": "The layer is taken as given here, whether or not it would form and last at a process's temperature."}, "notation": "A star marks what is bound to the surface, and an inhibitor's group is written as its formula in square brackets.", "series": [{"series": "Selective deposition: Hf(NMe₂)₄ [tetrakis(dimethylamido)hafnium] on a layer of PhCOOH [benzoic acid] on each surface", "what_changes": "the surface"}, {"series": "Selective deposition: each precursor on a layer of PhCOOH [benzoic acid] on bare W(110)", "what_changes": "the precursor"}, {"series": "Selective deposition: Hf(NMe₂)₄ [tetrakis(dimethylamido)hafnium] on a layer of each inhibitor on bare W(110)", "what_changes": "the inhibitor"}], "method": {"slab": "The slab was cut from the bulk crystal, with 4 atomic layers. The lowest 2 are held at the bulk's places. Its pattern was then repeated in a wider cell. Learned potentials proposed the layer's packing. For this record DFT relaxed all but the 42 held atoms of the slab's 126 (W₈₄C₂₁H₁₅O₆), in a periodic cell of 12.94 by 12.94 Å at 118° (1.48 nm²) that is 30 Å high. Those atoms and that height are the full layer's.", "dft": "Plane-wave PAW DFT, with a cutoff of 540 eV (around which the plane waves fade out), a 2×2 mesh of k-points shifted from Γ by 0.5 and 0.5 of a step, Gaussian smearing of 0.2 eV and a dipole correction. Each gas is one molecule in a box, at the same cutoff. Structures were converged on r²SCAN+rVV10's own forces, to 0.05 eV/Å, or at worst 0.1, unless a doubt says otherwise, by our optimiser, in which a learned potential only chooses the next point. Each energy is then a single point with a search for lower electronic states, magnetic ones included. The values in optB88-vdW and rev-vdW-DF2 are such single points on r²SCAN+rVV10's structures, and not those methods' own minima or saddles.", "search": "The structures were proposed by the potential PET-MAD (PET-MAD-S 1.6, learned from r²SCAN without spin), with D3(BJ) added. For binding, the whole precursor was dropped on the layer from up to 32 starts, and the lowest were briefly annealed with the layer. A reaction's own start counts as bound too, unless the potential's way in to it has a hump that would hinder it. A lower start behind such a hump is noted, or listed as a reaction if it binds by over 1.8 eV. Each search's energies count from the lowest, in DFT, of a few forms of the layer alone, among them any lower one that it had itself made. These reactions were searched, unless a note says otherwise: the sort that is fastest on the clean face and up to two others, at the roomiest places that the layer leaves, and the likeliest of a few sorts of attack on the inhibitor. For each, the precursor was lowered into the layer from up to 32 starts, held with its bonds half made, and annealed. The lowest structures were climbed to saddles, or scanned along those bonds. Where the top was low, the precursor was also drawn back out by stages, to look for a higher point on its way in. DFT then converged the best path's top and its products, but didn't follow the path between them. A saddle has a negative curvature in DFT along the reacting bonds, and may have soft unstable motions besides. Where none was reached, the top is a structure that springs held, without the springs' energy, which can lie above or below the true saddle. Where the way in has a top too, the values are for the one whose free energy at 500 K is estimated to be higher, and each rate takes whichever is higher by its own method and temperature. A second learned potential also annealed some of the best structures, and its structure is used where DFT found that clearly lower. A lower pose or path, or another reaction altogether, may exist.", "states": "All of these are r²SCAN+rVV10's, unless a key names another method. An atom's number is its place in the cell, and a bonded neighbour is any atom within about 1.3 times the sum of the covalent radii, which at a saddle can be a mere contact. Energies count from the surface before the step, with any arriving gas far away. The dipole is the whole cell's, and is positive where its positive end is on top. The room above a site is the mean distance to the inhibitors' nearest heavy atom from points 1.5, 3 and 4.5 Å above it, each counted up to 6 Å. Positions are those of the precursor and the atoms that hold it, with the vacuum along +z.", "rates": "Rates are by transition-state theory, from each named method's energies on r²SCAN+rVV10's structures, with a value for each temperature. The spread is the range of the methods' logarithms. rev-vdW-DF2 and optB88-vdW are close kin, so their agreement shows little. Gases are ideal, with their translation, rigid rotation, symmetry number and spin. Estimated vibrations come from a rule of ours, which turns a gas's rigid motions into soft vibrations and is fitted to calculated ones, so their prefactors are only typical ones. On 919 calculated states, most of them outside that fit, it misses the free energy's thermal part by 12% on average (about 13-fold in a rate at 280 °C), and by far more with bulky ligands, so it's shifted to match a like calculated state where there is one. For a bulky precursor that is bonded or reacting on an insulator's layer, that shift instead comes from fits of ours to how tightly its structure is held, made on about 4,000 calculated states. With each face left out in turn, they miss those states' thermal part by 5% on average (about threefold in a rate at 250 °C). They're less sure in the most crowded states, and at a top that is no saddle. On a conductor's layer the same fits are used, and are less sure, since they were made on insulators. They're corrected there by half of their mean miss on the clean face, for that precursor or else for others. Every site is taken to cover 0.2 nm², to match the calculated one, to ignore its neighbours and to trap each molecule that strikes it while it's empty. Desorption follows from that by detailed balance. “At once” marks a constant over kT/h, about 10¹³ s⁻¹, where this theory fails and no spread is given. A reaction's rate is how fast an unreacted site is converted for good, if that were its only reaction. A product can fall back until its by-product leaves, or until a further step uses it up, which is assumed to take a second. Only the time that a site spends unreacted is counted, so a rate can exceed that step's. An H atom that splits off an arriving molecule on a metal is assumed not to return. The rate includes the wait for a molecule, so it can't exceed the collisions, and methods that all reach that limit may still differ on the barrier. Tunnelling, other conformers and a weakly bound molecule's free gliding are left out, so the spread isn't the whole error. These are single steps on an ideal face, and not rates of growth."}, "known_errors": ["This method's transition states missed our check against measurements: r²SCAN+rVV10 put 18 of 19, mostly of small molecules on silicon and metals, lower against the gas than experiments do, and was off by 0.38 eV on average (76% of their mean size, or 3.7 decades in a rate at 250 °C), and rev-vdW-DF2 by 0.30 eV (59%). A second check judged r²SCAN+rVV10's mean errors by pass marks that we fixed beforehand. Its measurements are mostly of small molecules, and its desorptions mostly of weakly bound ones, near 200 K. The 55 free-energy barriers to desorption from metals were 22% off, mostly too high, which passes, but is no better than guessing one value for all (rev-vdW-DF2 was 30% off, mostly too low, and misses). Without Au and Ag r²SCAN+rVV10's error is 32%, which would miss. The 31 on bare oxides and graphite were 18% off, which passes (rev-vdW-DF2 was 29% off, and misses). The 20 prefactors of desorption were 1.5 decades off, mostly too high, which only just passes, but is no better than guessing one value for all. The 16 free-energy barriers to a first reaction on metals were 26% off, mostly too low, which misses (rev-vdW-DF2 was 26% off, mostly too low, and misses). The 14 free-energy barriers to a layer's decomposition on metals were 51% off, mostly too high, which misses, and is no better than guessing one value for all (rev-vdW-DF2 was 50% off, and misses). The worst was four times too high, in a perfect layer that left its fragments no free site, and 3 more layers gave no value. The 10 chances that a precursor reacts at a collision were 4.2 decades off, too high in 8, which misses, and is no better than guessing one value for all (rev-vdW-DF2 was 4.0 decades off, too high in 8, and misses). About half of those references are our estimates from the dose that saturates a face, whereas the calculation is for its best site. The 12 chances that H₂ or CH₄ reacts at a collision with a metal were 1.6 decades off, too high in 12, which passes (rev-vdW-DF2 was 1.0 decades off, too high in 10, and passes). The 43 full layers' densities were 27% off, which misses. On metals the outcome was right for 42 of 43 molecules that react on heating, and 18 of 27 that leave whole, which misses. Another 5 of its slowest cases hadn't ended. No rate was checked for a precursor of Mo, Ru or Hf, on a native oxide, or for any precursor on a layer.", "The layer is one packing in a small periodic cell, on an ideal slab, and a missing molecule repeats in every cell. A real layer has a range of gaps, and boundaries and dirt, and can spread aside to make room. A co-reactant can also change it, as by hydrolysing a silane's remaining ligands. So these numbers don't say whether a real film grows. No barrier in a layer has been checked against a measurement.", "Forty cases on layers were searched again, from another seed and with twice the effort. In r²SCAN+rVV10, 76 bound states moved by 0.06 eV on average (5% of the binding), and three were lower by 0.2 to 0.9 eV. 126 reactions' tops moved by 0.15 eV (13% of their mean distance from the gas's level): 12 were lower by 0.2 to 1.3 eV, and 14 higher by 0.2 to 1.0. So the fastest rate at 250 °C moved over a hundredfold on 17 of 75 faces. Both searches share their potentials and their rules for sites, and can miss the same path.", "Outside the rates, energies are electronic ones, extrapolated to no smearing, with no zero-point, thermal or entropy terms and no spin–orbit coupling. They hold for this slab and coverage, and the slab's size wasn't varied for this case.", "These are calculated steps on ideal slabs, and no forecast of whether or where a film grows, even where the methods agree. A rule that we built on such steps called 22 of 50 published cases of selective deposition rightly (44%), where always saying “no selectivity” gets 25."], "on_the_full_layer": {"the_layer_alone": {"room_above_the_roomiest_site_Å": 2.7, "work_function_eV": 4.17, "dipole_e_Å": 0.73}, "binding": {"value": {"quantity": "adsorption energy of the whole precursor, which is negative where it binds", "eV": {"r²SCAN+rVV10": -0.91, "optB88-vdW": -1.06, "rev-vdW-DF2": -0.76}, "agreement": "The slab's 3 methods with dispersion agree on the sign, and span 0.30 eV, or 33% of r²SCAN+rVV10's value."}, "held_by": "no bond or hydrogen bond, going by distances", "shortest_distances_Å": {"its H to an inhibitor's H": 2.21}, "height_of_its_Hf_above_the_undisturbed_layer's_highest_heavy_atom_Å": 3.8, "bader_charge_of_the_bound_molecule_e": 0.04}, "reactions": [{"sort": "scission of one of its C–H bonds", "equation": "Hf(NMe₂)₄ → C₈H₂₃HfN₄* + H*, by C–H scission", "outcome": "DFT converged a saddle, which in the learned potential leads from the whole precursor to the products. On the way in between the inhibitors, the potential found no hump that lay above both its own top of the reaction and a level 1.1 eV under the gas.", "values": [{"quantity": "energy of the saddle, from the layer and the gas apart", "eV": {"r²SCAN+rVV10": -0.02, "optB88-vdW": -0.2, "rev-vdW-DF2": 0.13}, "agreement": "The slab's 3 methods with dispersion disagree on the sign, and span 0.33 eV."}, {"quantity": "barrier, from the bound precursor to the saddle", "eV": {"r²SCAN+rVV10": 0.89, "optB88-vdW": 0.86, "rev-vdW-DF2": 0.89}, "agreement": "The slab's 3 methods with dispersion span 0.03 eV, or 3% of r²SCAN+rVV10's value."}, {"quantity": "that top less the same reaction's on the clean face, each from its own reactants apart, in its own cell and at its own best site, which needn't be the same one", "eV": {"r²SCAN+rVV10": 3.6, "optB88-vdW": 2.72, "rev-vdW-DF2": 3.17}, "agreement": "The slab's 3 methods with dispersion agree on the sign, and span 0.88 eV, or 24% of r²SCAN+rVV10's value."}, {"quantity": "reaction energy with all the products on the surface, from the layer and the gas apart", "eV": {"r²SCAN+rVV10": -0.95, "optB88-vdW": -1.05, "rev-vdW-DF2": -0.72}, "agreement": "The slab's 3 methods with dispersion agree on the sign, and span 0.33 eV, or 35% of r²SCAN+rVV10's value."}], "states": [{"state": "the reaction's top", "energy_eV": -0.02, "lengths_Å": {"C128–H131": 1.6, "H131–W67": 2.95, "C128–W83": 3.55}, "height_of_its_Hf_above_the_undisturbed_layer's_highest_heavy_atom_Å": 3.2, "bonded_neighbours_Å": {"W67": "C121 2.48, 10 W at 2.64 to 3.16", "W83": "H131 1.98, 10 W at 2.66 to 3.24", "C128": "H133 1.08, H132 1.09, N129 1.32", "H131": "W83 1.98"}, "bader_charges_e": {"W67": 0.17, "W83": 0.2, "C128": 0.6, "H131": -0.26}, "work_function_eV": 3.99, "dipole_e_Å": 0.87}, {"state": "the products on the surface", "energy_eV": -0.95, "lengths_Å": {"C128–H131": 4.88, "H131–W67": 1.88, "C128–W83": 6.25}, "height_of_its_Hf_above_the_undisturbed_layer's_highest_heavy_atom_Å": 3.3, "bonded_neighbours_Å": {"W67": "H131 1.88, C121 2.53, 10 W at 2.64 to 3.17", "W83": "H131 1.94, 10 W at 2.63 to 3.17", "C128": "H133 1.09, H132 1.09, N129 1.27", "H131": "W67 1.88, W83 1.94, W66 2.04"}, "bader_charges_e": {"W67": 0.3, "W83": 0.18, "C128": 0.77, "H131": -0.47}, "work_function_eV": 3.2, "dipole_e_Å": 1.52}], "positions_Å": {"the reaction's top": "W67 -0.79 10.91 12.60; W83 -3.23 9.85 12.71; O85 -4.38 7.67 15.95; Hf127 -4.38 8.33 18.07; C128 -2.48 9.83 16.18; N129 -3.42 10.11 17.07; C130 -3.53 11.48 17.53; H131 -2.76 10.06 14.62; H132 -1.62 10.50 16.13; H133 -2.31 8.78 16.00; H134 -2.57 12.00 17.48; H135 -3.89 11.48 18.56; H136 -4.24 12.05 16.92; C137 -7.25 7.00 18.07; N138 -6.39 8.15 18.15; C139 -7.12 9.40 18.19; H140 -7.92 6.92 18.94; H141 -7.90 7.04 17.17; H142 -6.66 6.08 18.01; H143 -6.42 10.25 18.21; H144 -7.75 9.48 19.08; H145 -7.76 9.53 17.31; C146 -3.18 5.45 17.58; N147 -3.42 6.57 18.48; C148 -2.85 6.24 19.78; H149 -3.60 5.63 16.59; H150 -3.63 4.52 17.97; H151 -2.11 5.25 17.45; H152 -1.76 6.08 19.72; H153 -3.05 7.03 20.50; H154 -3.29 5.31 20.17; C155 -4.93 9.55 20.94; N156 -4.02 9.26 19.86; C157 -2.67 9.68 20.20; H158 -5.94 9.21 20.70; H159 -4.62 9.05 21.87; H160 -4.98 10.63 21.16; H161 -1.97 9.45 19.38; H162 -2.61 10.76 20.40; H163 -2.30 9.16 21.10"}}, {"sort": "scission of its Hf–NMe₂ bond", "equation": "Hf(NMe₂)₄ → Hf(NMe₂)₃* + NMe₂*", "outcome": "DFT converged a saddle, which in the learned potential leads from the whole precursor to the products.", "doubts": ["Some of these results are doubtful; see the notes after them."], "values": [{"quantity": "energy of the saddle, from the layer and the gas apart", "eV": {"r²SCAN+rVV10": 1.37, "optB88-vdW": 1.22, "rev-vdW-DF2": 1.58}, "agreement": "The slab's 3 methods with dispersion agree on the sign, and span 0.36 eV, or 26% of r²SCAN+rVV10's value."}, {"quantity": "barrier, from the bound precursor to the saddle", "eV": {"r²SCAN+rVV10": 2.28, "optB88-vdW": 2.28, "rev-vdW-DF2": 2.34}, "agreement": "The slab's 3 methods with dispersion span 0.06 eV, or 3% of r²SCAN+rVV10's value."}, {"quantity": "that top less the same reaction's on the clean face, each from its own reactants apart, in its own cell and at its own best site, which needn't be the same one", "eV": {"r²SCAN+rVV10": 4.96, "optB88-vdW": 4.18, "rev-vdW-DF2": 4.58}, "agreement": "The slab's 3 methods with dispersion agree on the sign, and span 0.78 eV, or 16% of r²SCAN+rVV10's value."}, {"quantity": "reaction energy with all the products on the surface, from the layer and the gas apart", "eV": {"r²SCAN+rVV10": -0.5, "optB88-vdW": -0.61, "rev-vdW-DF2": -0.23}, "agreement": "The slab's 3 methods with dispersion agree on the sign, and span 0.38 eV, or 76% of r²SCAN+rVV10's value."}], "states": [{"state": "the reaction's top", "energy_eV": 1.37, "lengths_Å": {"Hf127–N129": 2.66, "N129–W83": 2.64}, "height_of_its_Hf_above_the_undisturbed_layer's_highest_heavy_atom_Å": 2.4, "bonded_neighbours_Å": {"W83": "10 W at 2.69 to 3.31", "Hf127": "N147 2.03, N156 2.04, N138 2.10, N129 2.66, O85 2.17, C128 2.62", "N129": "C128 1.46, C130 1.48, Hf127 2.66"}, "bader_charges_e": {"W83": 0.26, "Hf127": 2.46, "N129": -1.15}, "work_function_eV": 3.84, "dipole_e_Å": 0.99}, {"state": "the products on the surface", "energy_eV": -0.5, "lengths_Å": {"Hf127–N129": 6.71, "N129–W83": 2.05}, "height_of_its_Hf_above_the_undisturbed_layer's_highest_heavy_atom_Å": 2.2, "bonded_neighbours_Å": {"W83": "N129 2.05, 10 W at 2.70 to 3.34", "Hf127": "N147 2.03, N138 2.05, N156 2.05, O85 2.12, O115 2.29", "N129": "C128 1.45, C130 1.46, W83 2.05"}, "bader_charges_e": {"W83": 0.48, "Hf127": 2.49, "N129": -1.15}, "work_function_eV": 3.76, "dipole_e_Å": 1.06}], "notes_on_the_results": {"doubts": ["The search moved inhibitors by up to 3.5 Å across the face, and the energies include that. No barrier to those moves was calculated, so the layer may block more than this shows."]}}, {"sort": "an attack at the O that anchors the inhibitor, with a ligand going to the face's W", "equation": "[C₇H₅O₂]* + Hf(NMe₂)₄ → NMe₂* + [C₇H₅O₂]Hf(NMe₂)₃*", "outcome": "DFT converged a saddle, which in the learned potential leads from the whole precursor to the products. On the way in between the inhibitors, the potential found no hump that lay above both its own top of the reaction and a level 1.1 eV under the gas.", "values": [{"quantity": "energy of the saddle, from the layer and the gas apart", "eV": {"r²SCAN+rVV10": 1.57, "optB88-vdW": 1.51, "rev-vdW-DF2": 1.82}, "agreement": "The slab's 3 methods with dispersion agree on the sign, and span 0.31 eV, or 20% of r²SCAN+rVV10's value."}, {"quantity": "barrier, from the bound precursor to the saddle", "eV": {"r²SCAN+rVV10": 2.48, "optB88-vdW": 2.57, "rev-vdW-DF2": 2.58}, "agreement": "The slab's 3 methods with dispersion span 0.10 eV, or 4% of r²SCAN+rVV10's value."}, {"quantity": "reaction energy with all the products on the surface, from the layer and the gas apart", "eV": {"r²SCAN+rVV10": -0.39, "optB88-vdW": -0.42, "rev-vdW-DF2": -0.06}, "agreement": "The slab's 3 methods with dispersion agree on the sign, and span 0.36 eV, or 92% of r²SCAN+rVV10's value."}], "states": [{"state": "the reaction's top", "energy_eV": 1.57, "lengths_Å": {"Hf127–O85": 2.16, "Hf127–N129": 2.61, "N129–W83": 2.57}, "height_of_its_Hf_above_the_undisturbed_layer's_highest_heavy_atom_Å": 2.4, "bonded_neighbours_Å": {"W83": "N129 2.57, 10 W at 2.62 to 3.34", "O85": "C86 1.30, Hf127 2.16", "Hf127": "N156 2.03, N147 2.04, N138 2.10, N129 2.61, O85 2.16, C130 2.57", "N129": "C130 1.45, C128 1.48, W83 2.57, Hf127 2.61"}, "bader_charges_e": {"W83": 0.29, "O85": -1.3, "Hf127": 2.46, "N129": -1.16}, "work_function_eV": 3.85, "dipole_e_Å": 0.99}, {"state": "the products on the surface", "energy_eV": -0.39, "lengths_Å": {"Hf127–O85": 2.22, "Hf127–N129": 5.34, "N129–W83": 2.07}, "height_of_its_Hf_above_the_undisturbed_layer's_highest_heavy_atom_Å": 1.7, "bonded_neighbours_Å": {"W83": "N129 2.07, 10 W at 2.70 to 3.35", "O85": "C86 1.32, Hf127 2.22", "Hf127": "N156 2.04, N147 2.05, N138 2.06, O85 2.22, O101 2.32, C86 2.86", "N129": "C130 1.45, C128 1.46, W83 2.07"}, "bader_charges_e": {"W83": 0.48, "O85": -1.28, "Hf127": 2.51, "N129": -1.16}, "work_function_eV": 3.85, "dipole_e_Å": 0.98}]}], "rates": {"celsius": [150, 250, 350], "gas_pressure_Pa": 10, "log10_collisions_with_a_site_per_second": [4.1, 4.1, 4.0], "the_whole_molecule": {"vibrations": "estimated", "entropy_of_adsorption_J_per_mol_K_at_250_C_and_1_bar": -215, "desorption": {"log10_prefactor_per_second_at_250_C": 19.1, "arrhenius_activation_energy_eV_at_250_C": {"r²SCAN+rVV10": 0.79, "rev-vdW-DF2": 0.65, "optB88-vdW": 0.95}, "log10_rate_constant_per_second": {"r²SCAN+rVV10": [9.6, 11.5, 12.7], "rev-vdW-DF2": [11.4, 12.9, "at once"], "optB88-vdW": [7.8, 9.9, 11.4], "spread": [3.6, 3.0, null]}}, "log10_share_of_sites_taken_if_it_did_not_react": {"r²SCAN+rVV10": [-5.5, -7.4, -8.6], "rev-vdW-DF2": [-7.2, -8.8, -9.8], "optB88-vdW": [-3.6, -5.9, -7.4], "spread": [3.6, 2.9, 2.4]}}, "reactions": [{"equation": "Hf(NMe₂)₄ → C₈H₂₃HfN₄* + H*, by C–H scission", "note": "By r²SCAN+rVV10 at 150 °C its H could return within a second, so its rate holds only if that H is carried off.", "vibrations": "estimated", "over_its_transition_state_from_the_bound_molecule": {"log10_prefactor_per_second_at_250_C": 11.1, "arrhenius_activation_energy_eV_at_250_C": {"r²SCAN+rVV10": 0.71, "rev-vdW-DF2": 0.71, "optB88-vdW": 0.68}, "log10_rate_constant_per_second": {"r²SCAN+rVV10": [2.7, 4.3, 5.4], "rev-vdW-DF2": [2.6, 4.2, 5.3], "optB88-vdW": [3.0, 4.5, 5.6], "spread": [0.4, 0.3, 0.3]}}, "log10_reverse_rate_constant_per_second": {"r²SCAN+rVV10": [0.9, 3.0, 4.5], "rev-vdW-DF2": [1.7, 3.7, 5.1], "optB88-vdW": [1.8, 3.8, 5.1], "spread": [0.9, 0.8, 0.6]}, "log10_chance_that_a_colliding_molecule_reacts_before_it_leaves": {"r²SCAN+rVV10": [-6.9, -7.2, -7.3], "rev-vdW-DF2": [-8.8, -8.6, -8.5], "optB88-vdW": [-4.8, -5.4, -5.8], "spread": [4.0, 3.2, 2.7]}, "log10_rate_per_site_per_second_if_it_were_the_only_reaction": {"r²SCAN+rVV10": [-2.8, -3.1, -3.2], "rev-vdW-DF2": [-4.6, -4.6, -4.5], "optB88-vdW": [-0.6, -1.3, -1.8], "spread": [4.0, 3.3, 2.7]}}, {"equation": "Hf(NMe₂)₄ → Hf(NMe₂)₃* + NMe₂*", "vibrations": "estimated", "over_its_transition_state_from_the_bound_molecule": {"log10_prefactor_per_second_at_250_C": 8.5, "log10_rate_constant_per_second": {"r²SCAN+rVV10": [-17.7, -12.7, -9.3], "rev-vdW-DF2": [-18.4, -13.2, -9.7], "optB88-vdW": [-17.7, -12.7, -9.3], "spread": [0.7, 0.5, 0.4]}}, "log10_rate_per_site_per_second_if_it_were_the_only_reaction": {"r²SCAN+rVV10": [-23.2, -20.1, -17.9], "rev-vdW-DF2": [-25.6, -22.0, -19.5], "optB88-vdW": [-21.4, -18.6, -16.7], "spread": [4.2, 3.4, 2.8]}}, {"equation": "[C₇H₅O₂]* + Hf(NMe₂)₄ → NMe₂* + [C₇H₅O₂]Hf(NMe₂)₃*, where the inhibitor's group is in square brackets", "vibrations": "estimated", "over_its_transition_state_from_the_bound_molecule": {"log10_prefactor_per_second_at_250_C": 8.5, "log10_rate_constant_per_second": {"r²SCAN+rVV10": [-20.2, -14.7, -11.0], "rev-vdW-DF2": [-21.4, -15.7, -11.8], "optB88-vdW": [-21.3, -15.6, -11.8], "spread": [1.2, 1.0, 0.8]}}, "log10_rate_per_site_per_second_if_it_were_the_only_reaction": {"r²SCAN+rVV10": [-25.7, -22.1, -19.6], "rev-vdW-DF2": [-28.7, -24.5, -21.6], "optB88-vdW": [-25.0, -21.5, -19.1], "spread": [3.7, 3.0, 2.5]}}]}}, "on_the_layer_with_one_molecule_missing": {"the_layer_alone": {"room_above_the_roomiest_site_Å": 4.9, "work_function_eV": 4.3, "dipole_e_Å": 0.62}, "binding": {"value": {"quantity": "adsorption energy of the whole precursor, which is negative where it binds", "eV": {"r²SCAN+rVV10": -2.3, "optB88-vdW": -1.68, "rev-vdW-DF2": -1.66}, "agreement": "The slab's 3 methods with dispersion agree on the sign, and span 0.64 eV, or 28% of r²SCAN+rVV10's value."}, "held_by": "bonding of its Hf to the face's W, bonding of its N to the face's W and bonding of its C to the face's W", "shortest_distances_Å": {"its N to the face's W": 2.26, "its Hf to the face's W": 2.89}, "height_of_its_Hf_above_the_undisturbed_layer's_highest_heavy_atom_Å": 0.4, "bader_charge_of_the_bound_molecule_e": -0.2}, "reactions": [{"sort": "scission of one of its C–H bonds", "equation": "Hf(NMe₂)₄ → C₈H₂₃HfN₄* + H*, by C–H scission", "outcome": "DFT converged a saddle, which in the learned potential leads from the whole precursor to the products. On the way in between the inhibitors, the potential found no hump that lay above both its own top of the reaction and a level 1.1 eV under the gas.", "values": [{"quantity": "energy of the saddle, from the layer and the gas apart", "eV": {"r²SCAN+rVV10": -1.98, "optB88-vdW": -1.34, "rev-vdW-DF2": -1.38}, "agreement": "The slab's 3 methods with dispersion agree on the sign, and span 0.64 eV, or 32% of r²SCAN+rVV10's value."}, {"quantity": "barrier, from the bound precursor to the saddle", "eV": {"r²SCAN+rVV10": 0.31, "optB88-vdW": 0.34, "rev-vdW-DF2": 0.28}, "agreement": "The slab's 3 methods with dispersion span 0.06 eV, or 19% of r²SCAN+rVV10's value."}, {"quantity": "that top less the same reaction's on the clean face, each from its own reactants apart, in its own cell and at its own best site, which needn't be the same one", "eV": {"r²SCAN+rVV10": 1.63, "optB88-vdW": 1.58, "rev-vdW-DF2": 1.66}, "agreement": "The slab's 3 methods with dispersion agree on the sign, and span 0.08 eV, or 5% of r²SCAN+rVV10's value."}, {"quantity": "reaction energy with all the products on the surface, from the layer and the gas apart", "eV": {"r²SCAN+rVV10": -2.46, "optB88-vdW": -1.83, "rev-vdW-DF2": -1.82}, "agreement": "The slab's 3 methods with dispersion agree on the sign, and span 0.64 eV, or 26% of r²SCAN+rVV10's value."}], "states": [{"state": "the reaction's top", "energy_eV": -1.98, "lengths_Å": {"C143–H149": 1.49, "H149–W83": 1.8, "C143–W83": 2.36}, "height_of_its_Hf_above_the_undisturbed_layer's_highest_heavy_atom_Å": 0.4, "bonded_neighbours_Å": {"W83": "H149 1.80, C143 2.36, 10 W at 2.64 to 3.30", "C143": "H147 1.09, H148 1.09, N142 1.44, W83 2.36", "H149": "W83 1.80, W78 2.10"}, "bader_charges_e": {"W83": 0.27, "C143": 0.13, "H149": -0.2}, "work_function_eV": 3.46, "dipole_e_Å": 1.31}, {"state": "the products on the surface", "energy_eV": -2.46, "lengths_Å": {"C143–H149": 2.2, "H149–W83": 1.86, "C143–W83": 2.21}, "height_of_its_Hf_above_the_undisturbed_layer's_highest_heavy_atom_Å": 0.4, "bonded_neighbours_Å": {"W83": "H149 1.86, C143 2.21, 10 W at 2.64 to 3.26", "C143": "H147 1.09, H148 1.09, N142 1.47, W83 2.21", "H149": "W83 1.86, W78 1.89, W66 1.90"}, "bader_charges_e": {"W83": 0.45, "C143": 0.02, "H149": -0.45}, "work_function_eV": 3.5, "dipole_e_Å": 1.27}], "positions_Å": {"the reaction's top": "W70 -8.28 7.70 12.90; W78 -3.09 7.05 12.51; W79 -5.71 8.71 12.70; W80 -6.08 11.47 12.83; W83 -3.21 9.85 12.64; Hf113 -6.69 9.38 15.31; C114 -9.18 8.88 15.86; N115 -8.30 7.93 15.16; C116 -8.06 6.71 15.95; H117 -9.85 8.40 16.59; H118 -8.62 9.63 16.47; H119 -9.75 9.46 15.14; H120 -8.92 6.04 15.94; H121 -7.79 6.94 16.98; H122 -7.24 6.16 15.48; C123 -5.71 12.05 16.09; N124 -6.70 11.52 15.12; C125 -7.99 12.13 15.47; H126 -4.78 11.49 16.05; H127 -5.46 13.09 15.87; H128 -6.11 11.97 17.10; H129 -8.81 11.64 14.92; H130 -7.99 13.20 15.25; H131 -8.19 12.02 16.54; C132 -7.29 9.00 18.54; N133 -6.40 9.24 17.42; C134 -5.08 9.47 17.99; H135 -8.31 8.79 18.24; H136 -7.31 9.86 19.23; H137 -6.94 8.14 19.13; H138 -4.33 9.68 17.23; H139 -5.09 10.31 18.69; H140 -4.74 8.59 18.56; C141 -4.64 7.29 15.59; N142 -4.81 8.60 14.97; C143 -3.58 9.33 14.91; H144 -4.19 6.55 14.89; H145 -4.00 7.36 16.47; H146 -5.60 6.88 15.90; H147 -3.70 10.41 15.04; H148 -2.86 8.98 15.66; H149 -2.77 8.62 13.88"}}], "not_searched": ["No further reaction was searched, since in the learned potential the precursor reacts freely with the face itself."], "rates": {"celsius": [150, 250, 350], "gas_pressure_Pa": 10, "log10_collisions_with_a_site_per_second": [4.1, 4.1, 4.0], "the_whole_molecule": {"vibrations": "estimated", "entropy_of_adsorption_J_per_mol_K_at_250_C_and_1_bar": -345, "desorption": {"log10_prefactor_per_second_at_250_C": 25.9, "arrhenius_activation_energy_eV_at_250_C": {"r²SCAN+rVV10": 2.23, "rev-vdW-DF2": 1.6, "optB88-vdW": 1.62}, "log10_rate_constant_per_second": {"r²SCAN+rVV10": [-0.7, 4.4, 7.8], "rev-vdW-DF2": [6.9, 10.5, 13.0], "optB88-vdW": [6.6, 10.3, 12.8], "spread": [7.6, 6.1, 5.2]}}, "log10_share_of_sites_taken_if_it_did_not_react": {"r²SCAN+rVV10": [0.0, -0.5, -3.8], "rev-vdW-DF2": [-2.7, -6.4, -8.9], "optB88-vdW": [-2.5, -6.2, -8.8], "spread": [2.7, 5.9, 5.1]}}, "reactions": [{"equation": "Hf(NMe₂)₄ → C₈H₂₃HfN₄* + H*, by C–H scission", "note": "By r²SCAN+rVV10 at 150 °C its H could return within a second, so its rate holds only if that H is carried off.", "vibrations": "estimated", "over_its_transition_state_from_the_bound_molecule": {"log10_prefactor_per_second_at_250_C": 13.2, "arrhenius_activation_energy_eV_at_250_C": {"r²SCAN+rVV10": 0.27, "rev-vdW-DF2": 0.24, "optB88-vdW": 0.3}, "log10_rate_constant_per_second": {"r²SCAN+rVV10": [10.0, 10.6, 11.0], "rev-vdW-DF2": [10.4, 10.9, 11.3], "optB88-vdW": [9.7, 10.3, 10.8], "spread": [0.7, 0.6, 0.5]}}, "log10_reverse_rate_constant_per_second": {"r²SCAN+rVV10": [7.0, 8.2, 9.0], "rev-vdW-DF2": [7.4, 8.5, 9.2], "optB88-vdW": [6.8, 8.0, 8.8], "spread": [0.6, 0.5, 0.4]}, "log10_chance_that_a_colliding_molecule_reacts_before_it_leaves": {"r²SCAN+rVV10": [0.0, 0.0, 0.0], "rev-vdW-DF2": [0.0, -0.2, -1.7], "optB88-vdW": [0.0, -0.3, -2.0], "spread": [0.0, 0.3, 2.0]}, "log10_rate_per_site_per_second": {"r²SCAN+rVV10": [4.1, 4.1, 4.0], "rev-vdW-DF2": [4.1, 3.9, 2.3], "optB88-vdW": [4.1, 3.8, 2.0], "spread": [0.0, 0.3, 2.0]}}]}}, "run_times": ["annealing of the layer with the learned potential PET-MAD and D3(BJ), 2 runs (112 to 126 atoms): 222 to 264 s each on 16 vCPUs (AMD EPYC).", "search for the precursor's poses on the layer with the learned potential PET-MAD and D3(BJ), 2 runs (149 to 163 atoms): 1,063 to 1,091 s each on 16 vCPUs (AMD EPYC).", "search for the precursor's reaction in the layer with the learned potential PET-MAD and D3(BJ), 4 runs (149 to 163 atoms): 3,242 to 3,912 s each on 16 vCPUs (AMD EPYC).", "r²SCAN+rVV10 relaxation of a molecule in the DFT code, with the learned potential PET-MAD choosing the steps (37 atoms): 101 s on 16 vCPUs (AMD EPYC).", "r²SCAN+rVV10 single point of a molecule in the DFT code, with a search for lower electronic states (37 atoms): 54 s on 16 vCPUs (AMD EPYC).", "r²SCAN+rVV10 relaxation, with the learned potential PET-MAD choosing the steps, 16 runs (112 to 163 atoms): 149 to 4,113 s each on 16 vCPUs (AMD EPYC, Intel Xeon).", "anneals by molecular dynamics, and relaxations with a learned potential, and not DFT, 9 runs (149 to 163 atoms): 122 to 204 s each on one shared H100.", "r²SCAN+rVV10 single point, with a search for lower electronic states, 12 runs (112 to 163 atoms): 1,135 to 4,767 s each on 16 vCPUs (AMD EPYC, Intel Xeon).", "r²SCAN+rVV10 search for a saddle in the DFT code, with the learned potential PET-MAD choosing the steps, 5 runs (149 to 163 atoms): 1,466 to 2,892 s each on 16 vCPUs (Intel Xeon).", "rev-vdW-DF2 single point, with a search for lower electronic states, 12 runs (112 to 163 atoms): 637 to 2,422 s each on 16 vCPUs (AMD EPYC, Intel Xeon).", "optB88-vdW single point, with a search for lower electronic states, 12 runs (112 to 163 atoms): 491 to 2,742 s each on 16 vCPUs (AMD EPYC, Intel Xeon).", "rev-vdW-DF2 single point of a molecule in the DFT code, with a search for lower electronic states (37 atoms): 31 s on 16 vCPUs (AMD EPYC).", "optB88-vdW single point of a molecule in the DFT code, with a search for lower electronic states (37 atoms): 23 s on 16 vCPUs (AMD EPYC)."]}